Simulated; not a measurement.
{"formula": "CuNi9O10", "space_group": "P-1", "property": "surface energy and band edges", "of": {"face": "(1 0 -3)", "termination": "CuNi9O10, with CuNi9O10 at 2.09 Å beneath it as cut"}, "method": {"name": "r²SCAN+U (U = 2.4 eV on Ni) on a slab", "program": "dft", "known_error": "Magnets with a gap are untested, and on ten faces of other crystals ionisation energies were on average 0.8 eV too low in r²SCAN and 0.4 eV off in HSE06, and up to 1.7 and 1.1 too low. No slab in those tests had a U."}, "notes": ["The slab was started in the crystal's magnetic order, and no other was tried at the face.", "The band edges are the crystal's own, and leave out the face's states in the gap.", "The moments are sizes, for each element's outermost atoms, however deep those lie. Each is within a sphere whose radius is about 0.4 of its atom's shortest bond, so a change in that bond at the face changes the value by that alone.", "The cut breaks 20.5 Ni–O (2.07 to 2.10 Å) and 2.3 Cu–O (2.08 Å) bonds per nm², for the two new faces together.", "With a U, the d or f electrons at a face may have several states, and no other was sought.", "The slab is bare and stoichiometric. A learned potential (PET-OMat) chose its cut and starting positions, from which r²SCAN+U relaxed it, with its middle held. A reconstruction may have been missed.", "The remaining notes are on the crystal's structure and ground state.", "r²SCAN binds monovalent Cu in oxides too weakly against divalent Cu and the metal, by about 0.1 eV for each Cu atom in our test against measurement. So it makes Cu₂O unstable against CuO and Cu, though the real one is stable.", "r²SCAN+U can choose the wrong magnetic order, or give one to a crystal that really has none."], "caution": "The crystal's structure or ground state is in some doubt; see the notes after the results.", "structure": {"cell": {"a": 5.111, "b": 5.928, "c": 6.589, "alpha": 102.6, "beta": 97.57, "gamma": 105.79}, "sites": [["Cu", "1a", 0, 0, 0], ["Ni", "1c", 0, 0.5, 0], ["Ni", "2i", 0.2, 0.9004, 0.4004], ["Ni", "2i", 0.2018, 0.4017, 0.3992], ["Ni", "2i", 0.3971, 0.2959, 0.8013], ["Ni", "2i", 0.4002, 0.796, 0.7998], ["O", "2i", 0.0973, 0.4475, 0.6988], ["O", "2i", 0.1001, 0.9492, 0.7015], ["O", "2i", 0.2918, 0.8568, 0.097], ["O", "2i", 0.3158, 0.3713, 0.1069], ["O", "2i", 0.4986, 0.2472, 0.4988]], "relaxed_in": "r²SCAN+U (U = 2.4 eV on Ni)", "starting_structure": "a calculated one from the Materials Project", "slab": {"atoms": 160, "thickness_A": 16.7, "surface_cell": {"a": 5.93, "b": 14.85, "gamma": 88.8}}}, "values": {"surface_energy_J_per_m2": 1.06, "ionisation_energy_eV": 4.25, "electron_affinity_eV": 3.6, "gap_at_face_eV": 0.31, "empty_surface_states_below_conduction_bottom_eV": 0.34, "tensile_surface_stress_averaged_over_directions_N_per_m": 4.1, "outer_atoms_move_out_from_slab_middle_A": {"Ni": -0.04, "O": 0.0, "Cu": 0.12}, "moment_within_spheres_of_topmost_atoms_μB": {"Ni": 1.64, "Cu": 0.62}, "their_moment_within_spheres_in_the_crystal_μB": {"Ni": 1.65, "Cu": 0.62}}, "ground_state": {"method": "r²SCAN+U", "program": "dft", "energy_above_hull_meV_per_atom": 26, "magnetic_order": "ferrimagnetic", "kind_of_order_is_decided_in_this_method": false}, "notes_on_the_results": {"notes": ["HSE06 wasn't run on this slab, and so gives no band edges, but it gives the crystal a gap of 2.82 eV.", "The remaining notes are on the crystal's structure and ground state.", "The magnetic order is undecided, since the lowest states are too close to rank with confidence.", "The gap depends on the order: in r²SCAN+U and on the same k-points, another state, with opposed spins and no net moment, has a gap that is 0.06 eV wider.", "The crystal has moments on Cu, which has no U, and in our tests on such compounds the gap in r²SCAN+U was typically a third of HSE06's."]}, "run_times": {"this_property": ["The learned potential PET-OMat, first guess at the structure, which DFT may not use (20 atoms): 7 s on 4 vCPUs (Intel Xeon).", "The learned potential PET-OMat, screening and relaxations of candidate slabs, 6 runs: from 11 s (at most 96 atoms) to 3.7 min (at most 96 atoms, 12 faces) on 16 vCPUs, summing to 7.0 min.", "r²SCAN+U relaxation in a fixed cell (100 atoms, 8 k-points, spin-polarised, cell with vacuum, 5 steps): 12 s on one H100 GPU.", "r²SCAN+U relaxation in a fixed cell, 5 runs (8 k-points, spin-polarised, cell with vacuum): from 3.0 min (100 atoms, 4 steps) to 16 min (160 atoms, 10 steps) on 16 vCPUs, summing to 37 min.", "r²SCAN+U single point (100 atoms, 15 k-points, spin-polarised, cell with vacuum): 10 s on one H100 GPU.", "r²SCAN+U single point, 3 runs (20 atoms, spin-polarised): from 2.1 min (240 k-points) to 4.0 min (255 k-points) on 4 vCPUs, summing to 9.3 min.", "r²SCAN+U single point, 5 runs (spin-polarised, cell with vacuum): from 2.4 min (100 atoms, 10 k-points) to 12 min (100 atoms, 15 k-points) on 16 vCPUs, summing to 31 min.", "r²SCAN+U single point with band energies, 5 runs (spin-polarised): from 13 s (20 atoms, 120 k-points, bands at 1 k-point) to 19 min (160 atoms, 10 k-points, bands at 22 k-points, cell with vacuum) on 16 vCPUs, summing to 41 min.", "HSE06 single point with band energies (20 atoms, 48 k-points, bands at 6 k-points, spin-polarised): 98 s on 16 vCPUs (AMD EPYC).", "Together these used 32 vCPU-hours and 22 s of an H100.", "These runs were for 3 cuts of its faces together."]}}